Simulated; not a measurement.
{"formula": "Pt2Al", "space_group": "Pnma", "property": "surface energy and work function", "of": {"face": "(1 0 0)", "termination": "Pt, with Pt at 0.62 Å and Al at 0.78 Å beneath it as cut"}, "method": {"name": "r²SCAN on a slab", "program": "dft", "known_error": "In our r²SCAN tests, work functions were 0.2 eV too low on average and up to 0.7 (37 faces of 16 crystals), and five elements' mean surface energies within 21% of measurement; compounds' are untested."}, "notes": ["The surface stress is rough: in our test on one face of a metal, it went from 0.8 to 1.9 N/m with the mesh and the thickness.", "The cut breaks 30.9 Pt–Pt (2.79 to 3.04 Å) and 24.8 Pt–Al (2.54 to 2.89 Å) bonds per nm², for the two new faces together.", "The slab is bare and stoichiometric. A learned potential (PET-OMat) chose its cut and starting positions, from which r²SCAN relaxed it. A reconstruction may have been missed, and no other thickness was tried.", "The values leave out spin–orbit coupling."], "structure": {"cell": {"a": 5.419, "b": 4.07, "c": 7.94}, "sites": [["Pt", "4c", 0.0455, 0.25, 0.2092], ["Pt", "4c", 0.1594, 0.25, 0.5684], ["Al", "4c", 0.1893, 0.25, 0.8962]], "relaxed_in": "r²SCAN", "starting_structure": "a calculated one from the Materials Project", "slab": {"atoms": 24, "thickness_A": 10.8, "surface_cell": {"a": 4.07, "b": 7.94, "gamma": 90.0}}}, "values": {"surface_energy_J_per_m2": 1.99, "work_function_eV": 4.69, "tensile_surface_stress_averaged_over_directions_N_per_m": 1.7, "outer_atoms_move_out_from_slab_middle_A": {"Pt": -0.16}}, "ground_state": {"method": "r²SCAN", "program": "dft", "energy_above_hull_meV_per_atom": 0, "magnetic_order": "none"}, "notes_on_the_results": {"notes": ["Another cut of this face gives 1.93 J/m²."]}, "run_times": {"this_property": ["The learned potential PET-OMat, first guess at the structure, which DFT may not use (12 atoms): 12 s on 4 vCPUs (AMD EPYC).", "The learned potential PET-OMat, screening and relaxations of candidate slabs, 3 runs (at most 112 atoms): from 35 s (1 face) to 2.2 min (15 faces) on 16 vCPUs, summing to 3.4 min.", "r²SCAN relaxation in a fixed cell, 4 runs (cell with vacuum): from 49 s (24 atoms, 63 k-points, 4 steps) to 9.6 min (60 atoms, 20 k-points, 5 steps) on 16 vCPUs (AMD EPYC), summing to 14 min.", "r²SCAN single point, 7 runs: from 25 s (24 atoms, 140 k-points, cell with vacuum) to 3.6 min (60 atoms, 42 k-points, cell with vacuum) on 16 vCPUs (AMD EPYC), summing to 7.5 min.", "Together these used 6.6 vCPU-hours.", "These runs were for 4 cuts of its faces together."]}}